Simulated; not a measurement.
{"formula": "ZnSiAsP", "space_group": "Cc", "property": "surface energy and band edges", "of": {"face": "(2 0 -1)", "terminations": ["SiAs, with ZnP at 0.11 Å beneath it as cut", "ZnP, with SiAs at 0.11 Å beneath it as cut"]}, "method": {"name": "r²SCAN on a slab, with HSE06 for the band edges that are marked so", "program": "dft", "known_error": "In our tests on ten faces, ionisation energies were on average 0.4 eV off in HSE06 and 0.8 in r²SCAN, and up to 1.1 and 1.7 too low (MgO), and seven faces' affinities 0.3 and 0.4 eV off on average, and up to 0.9 and 1.2; the surface energy is untested."}, "notes": ["The band edges are the crystal's own, and leave out the face's states in the gap, which either side may hold.", "The cut breaks 2.4 Si–As (2.36 Å), 2.4 Si–P (2.26 Å), 2.4 Zn–As (2.45 Å) and 2.4 Zn–P (2.37 Å) bonds per nm², for the two new faces together.", "The slab's two sides differ, so its energy and stress are their means, and any pair of numbers is in the order of the terminations.", "The slab is bare and stoichiometric. A learned potential (PET-OMat) chose its cut and starting positions, from which r²SCAN relaxed it, with its middle held. A reconstruction may have been missed.", "The remaining notes are on the crystal's structure and ground state.", "The gap in r²SCAN is typically 20 to 30% too narrow, by our tests."], "structure": {"cell": {"a": 7.771, "b": 7.766, "c": 6.576, "beta": 125.75}, "sites": [["Zn", "4a", 0, 0.1338, 0], ["Si", "4a", 0.0137, 0.3803, 0.4998], ["As", "4a", 0.1403, 0.1307, 0.7499], ["P", "4a", 0.1256, 0.3842, 0.2502]], "relaxed_in": "r²SCAN", "starting_structure": "a calculated one from the Open Quantum Materials Database", "slab": {"atoms": 40, "thickness_A": 19.4, "surface_cell": {"a": 6.6, "b": 6.6, "gamma": 107.9}}}, "values": {"mean_surface_energy_J_per_m2": 0.87, "ionisation_energy_eV": [5.42, 5.32], "electron_affinity_eV": [4.0, 3.9], "ionisation_energy_hse06_eV": [5.67, 5.55], "electron_affinity_hse06_eV": [3.86, 3.74], "empty_surface_states_below_conduction_bottom_eV": 0.68, "mean_tensile_surface_stress_averaged_over_directions_N_per_m": 0.8, "outer_atoms_move_out_from_slab_middle_A": [{"As": 0.37, "Si": -0.47}, {"P": 0.29, "Zn": -0.44}]}, "ground_state": {"method": "r²SCAN", "program": "dft", "energy_above_hull_meV_per_atom": 4, "magnetic_order": "none"}, "run_times": {"this_property": ["The learned potential PET-OMat, first guess at the structure, which DFT may not use (8 atoms): 9 s on 4 vCPUs (AMD EPYC).", "The learned potential PET-OMat, screening and relaxations of candidate slabs, 3 runs (at most 128 atoms): from 41 s (1 face) to 2.8 min (14 faces) on 16 vCPUs (Intel Xeon), summing to 4.4 min.", "r²SCAN relaxation in a fixed cell, 8 runs (cell with vacuum): from 17 s (24 atoms, 9 k-points, 5 steps) to 59 s (64 atoms, 15 k-points, 6 steps) on 16 vCPUs, summing to 4.1 min.", "r²SCAN single point, 9 runs: from 9 s (8 atoms, 80 k-points) to 52 s (24 atoms, 16 k-points, cell with vacuum) on 4 vCPUs, summing to 3.6 min.", "r²SCAN single point, 15 runs: from 11 s (24 atoms, 16 k-points, cell with vacuum) to 2.2 min (32 atoms, 100 k-points, cell with vacuum) on 16 vCPUs, summing to 11 min.", "r²SCAN single point with band energies, 4 runs (cell with vacuum): from 54 s (40 atoms, 16 k-points, bands at 20 k-points) to 89 s (64 atoms, 18 k-points, bands at 22 k-points) on 16 vCPUs, summing to 4.8 min.", "r²SCAN single point with band energies, 2 runs (8 atoms, bands at 1 k-point): 7 s (48 k-points) and 10 s (100 k-points) on 4 vCPUs (AMD EPYC).", "HSE06 single point with band energies (8 atoms, 100 k-points, bands at 3 k-points): 32 s on 16 vCPUs (AMD EPYC).", "HSE06 single point, 4 runs (cell with vacuum): from 14 s (24 atoms, 4 k-points) to 2.6 min (48 atoms, 6 k-points) on 16 vCPUs, summing to 4.0 min.", "Together these used 7.9 vCPU-hours.", "These runs were for 5 cuts of its faces together."]}}